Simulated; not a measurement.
{"formula": "Ru2AlSn", "space_group": "Fm-3m", "property": "surface energy and work function", "of": {"face": "(1 0 0)", "terminations": ["2 Ru, with AlSn at 1.55 Å beneath it as cut", "AlSn, with 2 Ru at 1.55 Å beneath it as cut"]}, "method": {"name": "r²SCAN on a slab", "program": "dft", "known_error": "In our r²SCAN tests, work functions were 0.2 eV too low on average and up to 0.7 (37 faces of 16 crystals), and five elements' mean surface energies within 21% of measurement; compounds' are untested."}, "notes": ["The surface stress is rough: in our test on one face of a metal, it went from 0.8 to 1.9 N/m with the mesh and the thickness.", "The cut breaks 20.9 Ru–Al (2.68 Å), 20.9 Ru–Sn (2.68 Å), 10.5 Al–Sn (3.09 Å) and 10.5 Ru–Ru (3.09 Å) bonds per nm², for the two new faces together.", "The slab's two sides differ, so its energy and stress are their means, and any pair of numbers is in the order of the terminations.", "The slab is bare and stoichiometric. A learned potential (PET-OMat) chose its cut and starting positions, from which r²SCAN relaxed it, with its middle held. A reconstruction may have been missed, and no other thickness was tried.", "The values leave out spin–orbit coupling."], "structure": {"cell": {"a": 6.186}, "sites": [["Ru", "8c", 0.25, 0.25, 0.25], ["Al", "4a", 0, 0, 0], ["Sn", "4b", 0.5, 0.5, 0.5]], "relaxed_in": "r²SCAN", "starting_structure": "a calculated one from the Alexandria database", "slab": {"atoms": 20, "thickness_A": 15.5, "surface_cell": {"a": 4.37, "b": 4.37, "gamma": 90.0}}}, "values": {"mean_surface_energy_J_per_m2": 2.63, "work_function_eV": [4.58, 4.43], "mean_tensile_surface_stress_averaged_over_directions_N_per_m": 1.2, "outer_atoms_move_out_from_slab_middle_A": [{"Ru": -0.06}, {"Al": -0.32, "Sn": 0.27}]}, "ground_state": {"method": "r²SCAN", "program": "dft", "energy_above_hull_meV_per_atom": 4, "magnetic_order": "none"}, "notes_on_the_results": {"notes": ["Another cut of this face gives 2.47 J/m².", "Another cut of this face gives 2.51 J/m²."]}, "run_times": {"this_property": ["The learned potential PET-OMat, first guess at the structure, which DFT may not use (4 atoms): 5 s on 4 vCPUs (AMD EPYC).", "The learned potential PET-OMat, screening and relaxations of candidate slabs, 3 runs (at most 112 atoms): from 22 s (1 face) to 62 s (8 faces) on 16 vCPUs, summing to 1.9 min.", "r²SCAN relaxation in a fixed cell, 7 runs (cell with vacuum): from 8 s (16 atoms, 81 k-points, 5 steps) to 47 s (20 atoms, 81 k-points, 6 steps) on 16 vCPUs, summing to 3.6 min.", "r²SCAN single point, 7 runs: from 14 s (8 atoms, 1,976 k-points) to 83 s (32 atoms, 104 k-points, cell with vacuum) on 16 vCPUs, summing to 5.0 min.", "r²SCAN single point, 5 runs: from 16 s (4 atoms, 3,211 k-points) to 29 s (4 atoms, 3,510 k-points) on 4 vCPUs (AMD EPYC), summing to 1.8 min.", "Together these used 2.9 vCPU-hours.", "These runs were for 7 cuts of its faces together."]}}